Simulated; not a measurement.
{"formula": "Zr6TiIn5", "space_group": "P2/m", "property": "magnetic ground state among collinear orders", "method": {"name": "r²SCAN", "program": "dft", "known_error": "On metals with no moment on V to Ni or in an f shell in our tests, it told rightly whether a magnet has a net moment or is an antiferromagnet in 4 of 7, gave moments to 7 of 18 that have no magnetic order, and made weak magnets' moments several times too large. Its competing phases and elements may have used any of our builds. Put on one zero, their energies agreed within 0.13 meV per atom in nine of ten, but about one magnetic run in fifty ended in another state."}, "notes": ["The moments are spins alone, and a site's is that within a sphere whose radius is about 0.4 of its atom's shortest bond.", "r²SCAN can give a metal moments that are too large, or that the real one lacks, and can choose the wrong order."], "caution": "Some of these results are doubtful; see the notes after them.", "structure": {"cell": {"a": 5.365, "b": 6.33, "c": 7.714, "beta": 92.72}, "sites": [["Zr", "2i", 0, 0.2456, 0], ["Zr", "4o", 0.3409, 0.2478, 0.6698], ["Ti", "1d", 0.5, 0, 0], ["In", "1e", 0.5, 0.5, 0], ["In", "2m", 0.1699, 0, 0.328], ["In", "2n", 0.1617, 0.5, 0.3366]], "relaxed_in": "r²SCAN", "starting_structure": "a calculated one from the Alexandria database"}, "values": {"magnetic_order": "antiferromagnetic", "kind_of_order_is_decided_in_this_method": true, "net_moment_μB_per_formula_unit": 0.0, "site_moments_μB": {"Ti": [1.44, -1.44]}, "list_of_orders": [{"order": "the ground state's order (spins opposed in all of the Ti–Ti pairs at 5.36 Å, all at 6.34 Å and none at 7.70 Å)", "energy_meV_per_magnetic_atom": -31}, {"order": "spins opposed in none of the Ti–Ti pairs at 5.36 Å, all at 6.34 Å and all at 7.70 Å", "energy_meV_per_magnetic_atom": -29}, {"order": "spins opposed in all of the Ti–Ti pairs at 5.36 Å, all at 6.34 Å and all at 7.70 Å", "energy_meV_per_magnetic_atom": -26}, {"order": "spins opposed in all of the Ti–Ti pairs at 5.36 Å, none at 6.34 Å and none at 7.70 Å", "energy_meV_per_magnetic_atom": -18.9}, {"order": "parallel spins", "energy_meV_per_magnetic_atom": 0}]}, "ground_state": {"method": "r²SCAN", "program": "dft", "energy_above_hull_meV_per_atom": 17}, "notes_on_the_results": {"notes": ["By their coarse meshes of k-points, the list's energies can be several meV off.", "Spins are opposed in all of the Ti–Ti pairs at 5.36 Å and in all at 6.33 Å. The spins form alternating (110) layers, 4.1 Å apart.", "This is the lowest state found from nine collinear starts. The list's distances and energies, per Ti, are from rougher runs with fewer k-points, on the structure relaxed from parallel spins. With the two compared states relaxed and with the full k-points, this state lies 27 meV per Ti below parallel spins. The list leaves out further states, from −16.6 up."]}}